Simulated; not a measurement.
{"film": "amorphous Ga–Zn oxide (Ga:Zn = 2:1)", "defect": "an oxygen vacancy", "series": "Oxygen vacancies in amorphous Ga–Zn oxide (Ga:Zn = 2:1), from site to site", "method": "Plane-wave PAW DFT in our DFT code, at the one k-point (¼, ¼, ¼) and at the film's own fixed lattice. r²SCAN found the structures, with the middle of a smooth cutoff at 330 eV in the searches and then at 540 eV. HSE06, DD-PBE0 and HISS are single points at those structures, at 510 eV. DD-PBE0 has 1/ε∞ = 0.313 of exact exchange, by the film's calculated ε∞, and HISS is a double range-separated hybrid. An even number of electrons was relaxed without spin, and then tested for a lower magnetic state in r²SCAN, but in the hybrids only at saddles with a narrow gap. \"HSE06, relaxed\" is no single point, but has each structure converged again in HSE06. At each charge DFT relaxed starting structures about the site, and for a full shell that stayed there a learned potential proposed more. The lowest form at the site was taken, which needn't be the lowest in the cell. Where hops were searched, it then settled, step by step, into any lower minimum that it reaches with its electrons kept, either over less than 0.2 eV or, if that minimum is no hop away, by a way no higher than its lowest hop. Values are for the settled form unless they say otherwise. A vacancy lies at that O site of the perfect film which is left over when all O are matched to those by the least movement, so it can move while trapped electrons stay on some of the same metals. An ionised one often settles at another site, and its main level then includes that move. Annealing, which wasn't done, would let an ionised one find lower sites and the glass close up further about it, and so raise its levels. A formation energy has the Fermi level at the conduction edge, counts O from ½O₂ and H from ½H₂ at rest, and has Kumagai and Oba's correction for a charge's images. A level (q/q′) is the Fermi level at which those charges tie. Levels are counted from the same method's conduction edge in the perfect cell, with its atoms at rest, so a negative one is in the gap and a positive one in the band. That edge is at Γ, from a 2×2×2 mesh. Electrons that spread over more than a quarter of the atoms are the band's, and give no value. Atoms' shares and charges, lengths and harmonic wavenumbers are r²SCAN's. A free energy adds the ideal gas and three modes for each atom that comes or goes, and no other change in the film's vibrations or edges. To see whether the glass itself had relaxed, each full shell's form was undone, with any missing O put back in the best of up to 25 holes. A form one hop away wasn't, and may include such a gain. It's the end of one of the lowest few hops, and others may end lower. In, Ga and Zn count as bonded to O within 2.65, 2.35 and 2.5 Å, and to H within 2.45, 2.2 and 2.25. A bond to O is broken or made if it passes that by 0.15 Å on both sides. Coordinates are in Å from the O, the vacant site, the H or the middle of two H.", "film's_making": "The film is modelled by 8 cubic, periodic and stoichiometric cells of 168 atoms, with no surface and no hydrogen of their own. A learned potential cooled each from a melt, at 10 K/ps from 1,900 to 700 K, at no pressure. r²SCAN relaxed the cells to zero pressure, though a cube keeps a shear stress of about 1 GPa, and aged them: it put a vacancy (neutral, and +2) or a proton at each O, or a hydride beside each metal atom, relaxed, undid that and relaxed again, and kept any form that was over 0.04 eV lower with no O–O or metal–metal bond. A wider search can still find lower ones. A sputtered or ALD film isn't made so, and its structure may differ.", "known_errors": "At 34 sites r²SCAN's search was repeated with twice the effort and another seed. Of their 60 forms, 49 kept their energy within 0.05 eV. Seven came out lower, by up to 0.4 eV (about 30% of r²SCAN's gap), and four higher, by up to 0.75. Forms in five compositions were relaxed again in cells eight times as large, in r²SCAN at the lower cutoff and with no new search. Some bare vacancies then gave their electrons to the band, and fell by 0.4 to 1.5 eV (30% of r²SCAN's gap or more), so the small cell can hold forms that a film wouldn't. They were all three neutral ones whose filled level lay within 0.3 eV of the conduction edge, three of 13 from there to 0.7, and seven of nine at +1 within 0.6, but none of 13 deeper forms. With electrons kept at the defect, 39 levels moved by 0.05 eV (root mean square; 4% of that gap), and 81 formation energies by 0.06, but 20 others, in which more than five atoms move over 0.5 Å, by 0.18 (15%). At the same structures, 16 r²SCAN levels differed in VASP by 0.04 eV, and 40 formation energies by 0.07 (root mean squares; 3 and 5% of the gap). From each method's conduction edge, 29 levels lay on average 0.57 eV higher in r²SCAN than in the RPA with G₀W₀'s edge, and 0.40 higher in HSE06 (19 and 14% of G₀W₀'s gap). DD-PBE0's and HISS's differed from the RPA's by 2 and 5% of it (root mean squares), though their gaps are 17% wider. Where the ionised vacancy barely stays at its site, how far it settles depends on the search. ", "lab_check": "We found no measured thermodynamic level or formation energy of this defect in an amorphous film, so those and their trends with composition are unchecked. In crystalline ZnO, each method makes the vacancy deep, with no stable +1 charge, as is observed. Its filled level's depth there was 32% (1.0 eV) less than its absorption peak's energy in HSE06, which misses our bar of 0.8 eV, and 9 to 11% less in DD-PBE0 and HISS. With no bar set, 53 neutral vacancies' filled levels in amorphous InGaZnO₄ were compared with the mean optical depths of states in two sorts of transistor, which were put down to vacancies only by comparison with DFT. On average HSE06's were 17 and 31% too shallow, DD-PBE0's 36 and 13% too deep, and HISS's within 15%. HSE06's gap of amorphous InGaZnO₄ is 21% under measured ones, and DD-PBE0's and HISS's are 8 to 9% over.", "cell": {"atoms": "Ga48 Zn24 O96", "side_Å": 12.84, "film's_density_g/cm³": 5.08}, "site": "cell 6, site 108 (Ga2Zn), an O that was chosen at random, apart from its cell's others", "that_O_in_the_perfect_film": {"its_metals_(and_how_many_O_each_has)": "Ga at 1.83 Å (4 O), Zn at 1.93 Å (4 O), Ga at 2.10 Å (5 O)", "Bader_charge_e": -1.3, "electron's_potential_energy_over_the_mean_at_O_eV": 0.52, "atoms_within_3.5_Å_xyz": "O 0.00 0.00 0.00; Ga 1.41 1.17 0.14; Zn 0.09 -0.93 -1.69; Ga -2.09 -0.22 0.15; O -1.85 -1.37 -1.35; O 0.72 2.34 -1.23; O -1.77 -0.80 1.95; O -2.26 1.67 -0.10; O 3.04 0.33 -0.35; Ga -0.92 2.93 -0.55; O 1.71 -2.02 -1.78; O 1.59 2.33 1.52; Ga -0.31 -1.74 2.69; O 1.08 -2.60 1.83"}, "cell's_gap_eV": {"r²SCAN": 2.04, "HSE06": 3.28, "DD-PBE0": 4.63, "HISS": 4.24, "HSE06, relaxed": 3.31}, "calculated_static_permittivity_in_the_correction": 10.4, "charges": [{"charge": "+2", "starting_structures": "25, of which 1 went to another place or bonding", "film's_change": {"furthest_move": "O by 1.09 Å", "move_over_0.5_Å": "4 O and 2 Ga", "bonds_broken": "1 Ga–O", "bonds_made": "2 Ga–O and 1 Zn–O"}, "atoms_within_3.5_Å_xyz": "O 0.36 1.35 -1.06; Zn 0.11 -0.47 -1.81; O -1.65 -1.25 -1.25; Ga -2.47 -0.36 0.16; O -1.73 -0.77 1.85; Ga 2.06 1.79 -0.45; Ga -0.96 2.60 -0.53; O -2.41 1.51 -0.03; O 1.60 -1.82 -1.78; Ga -0.35 -1.82 2.63; O 3.20 0.33 -0.32; O 1.08 -2.62 1.79; O 1.82 2.70 1.08", "formation_energy_eV": {"r²SCAN": 4.0, "HSE06": 4.34, "DD-PBE0": 5.48, "HISS": 5.26, "HSE06, relaxed": 4.38}, "of_which_the_images'_correction_in_r²SCAN_eV": 0.52}, {"charge": "+1", "starting_structures": "4, of which 1 gave electrons to the conduction band", "trapped_electrons": {"of_the_highest_filled_level": "Ga with 3 O has 31% (and gains 0.49 e), Zn with 3 O has 15% (and gains 0.15 e)", "closest_of_those_metals": "Ga–Zn at 3.01 Å, against 3.08 in the perfect film"}, "film's_change": {"furthest_move": "Ga by 0.34 Å"}, "trapped_electrons'_Kohn–Sham_level_eV": {"r²SCAN": -1.44, "HSE06": -2.12, "DD-PBE0": -3.3, "HISS": -2.73, "HSE06, relaxed": -2.08}, "formation_energy_eV": {"r²SCAN": 4.47, "HSE06": 4.61, "DD-PBE0": 5.25, "HISS": 5.3, "HSE06, relaxed": 4.62}, "of_which_the_images'_correction_in_r²SCAN_eV": 0.16}, {"charge": "0", "starting_structures": "31, of which 8 gave electrons to the conduction band", "trapped_electrons": {"of_the_highest_filled_level": "Ga with 3 O has 25% (and gains 0.74 e), Zn with 3 O has 22% (and gains 0.42 e)", "closest_of_those_metals": "Ga–Zn at 2.49 Å, against 3.08 in the perfect film"}, "film's_change": {"furthest_move": "Zn by 0.38 Å"}, "atoms_within_3.5_Å_xyz": "Zn 0.20 -0.69 -1.43; Ga 1.36 0.99 0.00; Ga -2.40 -0.27 0.15; O -1.70 -1.30 -1.23; O -1.73 -0.72 1.87; O -2.24 1.61 -0.10; O 0.71 2.40 -1.27; O 1.55 2.21 1.40; Ga -0.91 2.94 -0.56; O 1.69 -2.00 -1.77; O 3.14 0.32 -0.36; Ga -0.34 -1.76 2.68; O 1.06 -2.61 1.82", "trapped_electrons'_Kohn–Sham_level_eV": {"r²SCAN": -1.34, "HSE06": -2.05, "DD-PBE0": -3.21, "HISS": -2.62, "HSE06, relaxed": -2.06}, "formation_energy_eV": {"r²SCAN": 3.53, "HSE06": 3.34, "DD-PBE0": 3.45, "HISS": 3.69, "HSE06, relaxed": 3.34}}], "level_(+2/0)_from_the_conduction_edge_eV": {"r²SCAN": -0.23, "HSE06": -0.5, "DD-PBE0": -1.02, "HISS": -0.78, "HSE06, relaxed": -0.52}, "stable_charge_at_the_conduction_edge,_before_any_hop": {"r²SCAN": "0", "HSE06": "0", "DD-PBE0": "0", "HISS": "0", "HSE06, relaxed": "0"}, "those_methods_agree_on_it": true, "levels_with_every_charge_at_the_chosen_site_eV": {"(+2/+1)": {"r²SCAN": 0.47, "HSE06": 0.27, "DD-PBE0": -0.23, "HISS": 0.04, "HSE06, relaxed": 0.25}, "(+1/0)": {"r²SCAN": -0.94, "HSE06": -1.26, "DD-PBE0": -1.8, "HISS": -1.61, "HSE06, relaxed": -1.28}}, "correlation_energy_U_there,_the_second_electron's_level_less_the_first's_eV": {"r²SCAN": -1.41, "HSE06": -1.53, "DD-PBE0": -1.57, "HISS": -1.66, "HSE06, relaxed": -1.53}, "note_on_the_runs": "A run of rough relaxations has up to four, with the time of all and the steps of the longest.", "run_times": ["rough r²SCAN relaxations of a search, in our DFT code, 29 runs (167 to 168 atoms): 65 to 1,691 s each on 4 vCPUs (AMD EPYC, Intel Xeon).", "relaxations with a learned potential, and not DFT, 2 runs (167 atoms): 5 to 6 s each on one shared H100.", "r²SCAN relaxation and single point, in our DFT code, 4 runs (167 to 168 atoms): 174 to 658 s each on 8 vCPUs (AMD EPYC, Intel Xeon).", "single points in HSE06, DD-PBE0, HISS, with the search for lower states, in our DFT code, 4 runs (167 to 168 atoms): 39 to 132 s each on one H100.", "HSE06 relaxation and single point, in our DFT code, 4 runs (167 to 168 atoms): 21 to 59 s each on one H100.", "the molecule O₂ in each method, in our DFT code (2 atoms): 43 s on one H200.", "r²SCAN force constants by finite differences, in our DFT code (168 atoms): 291 s on 8 vCPUs (Intel Xeon).", "single points in r²SCAN, HSE06, DD-PBE0, HISS, with the search for lower states, in our DFT code (168 atoms): 120 s on one H100.", "single points in HSE06, with the search for lower states, in our DFT code (168 atoms): 36 s on one H100."]}